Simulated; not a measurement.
{"formula": "AgCuCdSiS4", "space_group": "I-4", "property": "spin–orbit splittings at the band edges", "method": {"name": "r²SCAN with spin–orbit coupling", "program": "dft", "known_error": "In our tests on 11 semiconductors with no atom heavier than tellurium, r²SCAN's split-off energies were typically 5% under the measured ones (in Carrier and Wei, arXiv:cond-mat/0403409), while its gaps are usually too narrow, and its spin splittings have had only one test against measurement (Sakano et al., arXiv:1205.3005)."}, "notes": ["The bands, and so the gap, were made self-consistent with spin–orbit coupling, with no atom moved.", "The remaining notes are on the crystal's structure and ground state.", "r²SCAN puts Cu's and Ag's filled d levels too high, so such a compound's gap is typically 0.6 to 1.1 eV too narrow, and can close."], "caution": "Some of these results are doubtful; see the notes after them.", "structure": {"cell": {"a": 5.555, "c": 10.662}, "sites": [["Ag", "2a", 0, 0, 0], ["Cu", "2b", 0, 0, 0.5], ["Cd", "2c", 0, 0.5, 0.25], ["Si", "2d", 0, 0.5, 0.75], ["S", "8g", 0.1992, 0.2644, 0.6291]], "relaxed_in": "r²SCAN", "starting_structure": "a calculated one from the Open Quantum Materials Database"}, "values": {"r²SCAN_gap_without_the_coupling_eV": 1.27, "r²SCAN_gap_with_the_coupling_eV": 1.24, "valence_top_at": "Γ", "conduction_bottom_at": "Γ", "valence_spin_splitting_meV": 1, "valence_spin_splitting_coefficient_α_eV_Å": 0.09, "conduction_spin_splitting_meV": 0, "conduction_spin_splitting_coefficient_α_eV_Å": "under 0.05"}, "ground_state": {"method": "r²SCAN", "program": "dft", "energy_above_hull_meV_per_atom": 11, "magnetic_order": "none"}, "notes_on_the_results": {"notes": ["r²SCAN's gap with the coupling, 1.24 eV, is well under HSE06's with spin–orbit coupling, 2.09, which can make the spin splittings many times too large.", "Without the coupling, neither edge is a threefold level that lies clear of the other bands, so no split-off energy is given.", "Spins at the valence edge: the band's two branches lie within 1 meV of each other. Near Γ they part by 2αk, with a linear coefficient α of 0.09 eV Å across [0 0 1] and next to nothing along it. The two branches carry next to no spin.", "Spins at the conduction edge: the band's two branches lie within 1 meV of each other. Near Γ they have no splitting that is linear in k, or one with a coefficient under 0.05 eV Å."]}, "run_times": {"this_property": ["r²SCAN+SOC single point with band energies (8 atoms, 4×4×4 k-mesh, with a search for the band edges): 33 s on 16 vCPUs (AMD EPYC)."]}}